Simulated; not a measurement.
{"formula": "DyPtSb", "space_group": "F-43m", "property": "point defect", "of": {"defect": "Se on Sb's site"}, "method": {"name": "HSE06 supercell at one k-point, with the atoms held where r²SCAN left them after a search in PBEsol, and corrected for its size", "program": "VASP 6.6.1, with our DFT code for the band gap and the permittivities, and pydefect 0.10.1 for the correction"}, "notes": ["Only the nearest neighbours are listed, so longer bonds may be left out.", "A shallow level's depth isn't the hybrid's own, since the model takes its mass and permittivity from the study in r²SCAN.", "The remaining notes are on the crystal's structure and ground state.", "Dy is calculated as trivalent, with its 4f electrons held in the core, so their moment and levels are left out. Its PAW file is pslibrary's, regenerated with an added f projector that was set by agreement with VASP.", "The ground state's band edges weren't searched for again with spin–orbit coupling, so its gap with that may be too wide. The ground state's two gaps alone don't show whether spin–orbit coupling has inverted the bands.", "With spin–orbit coupling a gap in r²SCAN is usually too narrow, unless the bands are inverted, so it needn't be nearer the real one than the gap without.", "The ground state's values with spin–orbit coupling are our DFT code's without it, plus the changes that VASP finds in r²SCAN, since our DFT code can't add it with our PAW files that hold 4f electrons in the core."], "caution": "Some of these results are doubtful; see the notes after them.", "structure": {"cell": {"a": 6.568}, "sites": [["Dy", "4a", 0, 0, 0], ["Pt", "4c", 0.25, 0.25, 0.25], ["Sb", "4b", 0.5, 0.5, 0.5]], "relaxed_in": "r²SCAN", "starting_structure": "a calculated one from the Materials Project"}, "values": {"host_band_gap_eV": 0.77, "stable_charges": [1, 0], "transition_levels": [{"charges": "+1/0", "above_valence_band_eV": 0.77, "below_conduction_band_eV": 0.0, "kind": "shallow donor"}]}, "ground_state": {"method": "r²SCAN", "program": "our DFT code", "energy_above_hull_meV_per_atom": 0, "magnetic_order_without_4f_moments": "none"}, "notes_on_the_results": {"notes": ["Charges from +1 to −3 were calculated, in a supercell of 48 atoms whose images lie 11.4 Å apart. There, at one mean-value k-point, away from Γ, VASP relaxed 21 defect structures with PBEsol, and then, with r²SCAN, the best at each charge that the defect held. A relaxation stops, often at its first step in the second functional, once it is predicted to gain under 4 meV more in the first or 8 meV in the second, and that gain is counted. One that runs out of steps may have up to 50 meV left. The size correction (after Kumagai and Oba) uses a static permittivity of 19.4. Across a direct gap of only 0.44 eV that permittivity may be too large, and so the correction too small.", "VASP then ran HSE06 on three of the defect's structures and on the perfect cell, with the atoms held. Those are the states that were stable in r²SCAN or might become so, and the hybrid hasn't tested any other charge. The valence-band top is the perfect cell's highest level, moved by r²SCAN's step from its k-point to the true top, and the gap of 0.8 eV is HSE06's by our DFT code. These values leave out spin–orbit coupling, which narrows the ground state's gap by 0.24 eV. The 4f electrons of Dy are held in the core, so any band edge, level or trapping that they would bring is left out.", "As the Fermi level rises through the gap, the defect's charge goes from +1 to 0. (+1/0) is shallow: no deeper state of its electron was found, and a hydrogen-like model with a calculated band mass of 0.096 free-electron masses binds it by under 0.01 eV. No negative state was found to be stable in the gap (though the crossing (+1/−1) lies only 0.04 eV inside the conduction band).", "Counting from the valence-band top, the study from r²SCAN's energies, in the same gap, has (+1/0) shallow, under 0.01 eV from the conduction-band bottom by a hydrogen-like model.", "At a charge of +1, it has 4 Pt at 2.97 Å and 6 Dy at 3.24 Å, where Sb had 4 Pt at 2.84 Å and 6 Dy at 3.28 Å.", "In HSE06 some of the charge is in a band at a charge of 0, so that state is left out.", "This method can miss carriers that trap themselves on low-spin Co in its oxides, so it may miss one on Pt here, and a shallow level may in truth be deep. At a charge of −1 the extra electrons spread widely from each of the search's usual starting structures that settled in PBEsol, whose conduction band lies too low. So four distorted starting structures were relaxed again at a k-point where that band lies 0.45 eV higher. The lowest structure that kept those electrons localised gave no such state back at the usual k-point, with its atoms held. A DX centre isn't ruled out.", "These further numbers aren't settled. A state at a charge of 0 isn't counted, since some of the charge is in a band. If it is counted, then by HSE06's own states, at +1, 0 and −1, (+1/0) lies 0.04 eV below the conduction-band bottom. The energy of so spread an electron depends on the cell. At its one k-point, the perfect crystal's lowest empty level lies 0.22 eV above the conduction-band bottom, and the electron gains up to 0.12 eV by exchange with itself.", "The remaining notes are on the crystal's structure and ground state.", "Without spin–orbit coupling, a narrow gap in r²SCAN of a compound of Sb, Te, Hg or Tl can be too wide as well as too narrow."], "on_the_method": {"known_error": "Twenty donors' levels were 0.13 eV from measured ones on average, but the eight deeper than 0.1 eV were 0.3 off and the worst 1.2."}}, "run_times": {"this_property": ["Our DFT code, r²SCAN single point (3 atoms, 5×5×5 k-mesh): 4 s on 4 vCPUs (AMD EPYC).", "Our DFT code, HSE06 single point (3 atoms, 6×6×6 k-mesh): 10 s on 16 vCPUs (AMD EPYC).", "Our DFT code, r²SCAN single point with band energies (3 atoms, 7×7×7 k-mesh, bands at 4 k-points): 5 s on 4 vCPUs (AMD EPYC).", "Our DFT code, r²SCAN DFPT Γ-point phonons, permittivity and Born charges with their ground state (3 atoms, 8×8×8 k-mesh, 10×10×10 non-uniform k-mesh for the field's response in a reduced basis): 2.3 min on 4 vCPUs (AMD EPYC).", "pydefect, finite-size charge corrections, 24 runs: 2 to 3 s each on 4 vCPUs (AMD EPYC), summing to 51 s.", "Its runs, timed or not, include those on the perfect crystal, and the semilocal search for the defect's structures."]}}